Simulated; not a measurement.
{"what": "The least recoil energy that knocks SiH off a surface, as in sputtering and in the ion step of plasma atomic layer etching", "surface": "Si(110), with one H on each top Si atom", "kick": "It's given to the group SiH, led by its Si, 25° from the outward normal, towards one azimuth that was drawn at random from those with no atom straight ahead.", "series": "Other records change the material, its ending, the modifier, its coverage, the kicked atoms or the angle.", "method": "Born–Oppenheimer molecular dynamics in plane-wave PAW DFT, with r²SCAN in VASP, a cutoff of 400 eV and no dipole correction. It has a shifted 2×2 mesh, Gaussian smearing of 0.08 eV, whose free energy it follows, and the PAW files H and Si.", "search": "The kicked atoms are given one common velocity, and the rest start still, at 0 K. Velocity Verlet moves them on VASP's forces, with no thermostat and a time step that keeps each move under about 0.1 Å. As bonds stretch, the electrons are solved again from spin-polarised starts, and a lower state is taken. A trial near the threshold then goes back to about where that state became the lower. The energy that it still gains is added to the outward motion of the kicked atoms and their ligands. A trial ends once the leading atom has turned back, or has come clear, with whatever it carries, by 2.5 Å more than the covalent radii's sum and at least 4 Å, or by 0.8 Å less once it's over the whole slab and pulled by under 0.2 eV/Å. One that does neither in 1.6 ps or 700 steps, or that nears the slab's next image, counts as not leaving. One that is clear counts as leaving if it has energy to spare. That is its kinetic energy along the normal, less the binding that remains and the numerical drift of the total energy, of which a hot molecule, or one with atoms that weren't kicked, is charged only its rise's share. The binding comes from the slab and the fragment calculated apart, each neutral and as it stands. Kicks are tried until one that takes it off and one that doesn't lie within 6%. That assumes that a stronger kick never does less, which can fail where the atom runs into others or can take them with it. Where that seemed likely, a weaker kick was tried too.", "limits": "This is one site and one direction, and counts only the first flight. What leaves is taken to be neutral, and the electrons stay in their lowest state that was found. Their total spin is free to change, which a real flight may be too quick for, and would then cost more. There are no vibrations, which would spread the threshold, and no spin–orbit coupling, which would lower it for a heavy open-shell atom. It isn't the ion energy at which sputtering begins, since an ion passes on only part of its energy, and that has to be turned outwards.", "check_against_measurements": "Three thresholds in r²SCAN were checked against electron-beam damage. A threshold's largest part is the energy to free an atom, which was checked by 24 elements' cohesive energies, without zero-point or spin–orbit terms. In r²SCAN those are a mean of 0.36 eV (6%) off, and the differences between elements 0.51 eV (25%), of which 94% have the right sign. The three thresholds meet the marks that were set beforehand, but those differences miss theirs, of 20%, so a comparison between elemental solids is rough. Si's own cohesive energy is 4.67 eV, 0.2% over its sublimation enthalpy at 298 K (CODATA, 1989). Its bonds to other elements weren't checked.", "slab": "H₂₄Si₆₀, over 125 Å². The slab was cut from the bulk crystal, with 5 atomic layers and an H-capped back. The lowest layer and its H are held. Its lattice is r²SCAN+rVV10's, from our DFT code. Its free atoms were relaxed in r²SCAN in VASP, to a largest force of 0.02 eV/Å.", "threshold_in_r²SCAN": {"eV": 11.1, "between_eV": [11.0, 11.61], "found": "where the spare energy vanishes, by interpolation", "the_Si_leaves_just_above_it_as": "SiH", "ratio_to_the_frozen_removal_energy": 1.52, "note": "After a kick of 11.0 eV, SiH comes clear, but too slowly along the normal to get away. It then still has 0.9 eV of sideways motion, and wasn't followed further, so it might bounce off, and a kick under this threshold remove it in the end."}, "the_kicked_atoms": {"about": "In r²SCAN, before the kick. Bonds are judged by distance, up to 1.25 times the covalent radii's sum, but none is counted between a compound's cations, and only one for an H on a non-metal. Bader's charges scatter by about 0.1 e between like atoms, and divide a bond between the host's own atoms unreliably.", "kicked_mass_Da": 29.1, "depth_of_the_Si_under_the_highest_atom_Å": 1.22, "bonds_to_the_rest_Å": {"Si–Si": [2.34, 2.34, 2.35]}, "bonds_within_the_group_Å": {"Si–H": [1.49]}, "Bader_charges_e": {"the_kicked_Si": 0.54, "the_whole_group": -0.07, "mean_of_the_atoms_that_hold_it": {"Si": 0.49}}, "the_slab's_gap_on_these_k_points_eV": 2.1}, "frozen_removal_energy": {"about": "The energy to take the kicked atoms far away with every atom frozen, theirs and the slab's, as single points on the r²SCAN structure. The slab and the free atoms are each neutral, and each the lowest that a few starting spins led to. The other methods start from r²SCAN's electronic states, and only rVV10 has long-range dispersion. Nothing relaxes, so it's more than a desorption energy.", "eV": {"r²SCAN": 7.3, "r²SCAN+rVV10": 7.47, "PBEsol": 7.33, "RPBE": 6.56, "HSE06": 7.37}, "the_methods": "agree that it costs energy", "spread_eV": 0.91, "spread_%_of_r²SCAN's": 12.5, "moments_in_r²SCAN_μB": {"free SiH": 1, "the slab that is left": 1.0}}, "trials_in_r²SCAN": [{"kick_eV": 11.0, "outcome": "SiH comes clear, but would fall back", "after_fs": 188, "steps_calculated": 173, "highest_rise_of_the_group's_centre_Å": 4.57, "kinetic_energy_along_the_normal_eV": 0.0, "binding_that_remains_eV": 0.09, "spare_eV": -0.09, "gained_by_changes_of_spin_state_eV": 0.06, "drift_of_the_total_energy_%_of_the_kick": 0.1}, {"kick_eV": 11.61, "outcome": "SiH leaves", "after_fs": 111, "steps_calculated": 113, "highest_rise_of_the_group's_centre_Å": 4.77, "kinetic_energy_along_the_normal_eV": 0.84, "binding_that_remains_eV": 0.11, "spare_eV": 0.72, "gained_by_changes_of_spin_state_eV": 0.07, "drift_of_the_total_energy_%_of_the_kick": 0.1}], "the_slowest_flight_that_left": {"about": "In r²SCAN, after the kick of 11.61 eV. The rise, the kinetic energy and the pull are along the normal, for the centre of mass of the kicked atoms with any ligands that hung on them, less any that have broken away. Their moment is that within the PAW spheres, which hold only part of it.", "columns": ["fs", "rise_Å", "kinetic_energy_eV", "the_cell's_potential_energy_eV", "pull_back_eV_per_Å", "moment_μB"], "rows": [[7.28, 0.57, 8.5, 1.42, 2.93, 0.0], [13.63, 1.02, 7.04, 3.2, 3.42, 0.0], [21.46, 1.52, 5.36, 4.96, 3.18, 0.22], [30.11, 2.0, 3.97, 6.42, 2.46, 0.44], [40.53, 2.5, 3.06, 6.8, 1.57, 0.05], [53.05, 3.03, 2.26, 6.86, 1.41, 0.03], [66.26, 3.5, 1.74, 7.71, 0.81, 0.0], [81.82, 4.0, 1.35, 8.11, 0.88, 0.15], [100.91, 4.52, 0.92, 7.74, 0.51, 0.23]], "hardest_pull_eV_per_Å": 3.56, "at_a_rise_of_Å": 1.38, "as_SiH_comes_clear": {"angle_from_the_normal_deg": 49, "kinetic_energy_of_its_sideways_motion_eV": 1.13, "kinetic_energy_of_its_rotation_and_vibration_eV": 0.17, "kinetic_energy_of_the_slab_eV": 1.8, "largest_move_of_an_atom_of_the_slab_Å": 1.44}}, "tests_of_the_method": {"The frozen removal energy in r²SCAN on a Γ-centred 3×3 mesh": {"eV": 7.29, "difference_eV": -0.01, "difference_%": -0.2}}, "structure": {"about": "In Å, with atoms counted from 0.", "cell": [[11.531, 0.0, 0.0], [0.0, 10.872, 0.0], [0.0, 0.0, 24.1]], "symbols": ["Si", "Si", "Si", "Si", "Si", "Si", "Si", "Si", "Si", "Si", "Si", "Si", "Si", "Si", "Si", "Si", "Si", "Si", "Si", "Si", "Si", "Si", "Si", "Si", "Si", "Si", "Si", "Si", "Si", "Si", "Si", "Si", "Si", "Si", "Si", "Si", "Si", "Si", "Si", "Si", "Si", "Si", "Si", "Si", "Si", "Si", "Si", "Si", "Si", "Si", "Si", "Si", "Si", "Si", "Si", "Si", "Si", "Si", "Si", "Si", "H", "H", "H", "H", "H", "H", "H", "H", "H", "H", "H", "H", "H", "H", "H", "H", "H", "H", "H", "H", "H", "H", "H", "H"], "positions": [[9.609, 4.077, 3.214], [9.609, 9.513, 3.214], [1.922, 4.077, 3.214], [1.922, 9.513, 3.214], [5.766, 4.077, 3.214], [5.766, 9.513, 3.214], [7.687, 0.0, 3.214], [7.687, 5.436, 3.214], [0.0, 0.0, 3.214], [0.0, 5.436, 3.214], [3.844, 0.0, 3.214], [3.844, 5.436, 3.214], [0.001, 6.794, 5.128], [0.0, 1.359, 5.127], [3.844, 6.794, 5.128], [3.844, 1.359, 5.128], [7.688, 6.794, 5.128], [7.688, 1.359, 5.128], [9.609, 2.718, 5.128], [9.609, 8.153, 5.128], [1.922, 2.717, 5.128], [1.923, 8.153, 5.128], [5.766, 2.718, 5.128], [5.766, 8.153, 5.128], [1.923, 9.512, 7.046], [1.923, 4.076, 7.047], [5.767, 9.512, 7.047], [5.766, 4.077, 7.047], [9.61, 9.513, 7.047], [9.61, 4.076, 7.048], [0.001, 5.435, 7.048], [0.001, -0.001, 7.044], [3.844, 5.435, 7.048], [3.844, -0.001, 7.047], [7.688, 5.435, 7.048], [7.689, 0.0, 7.048], [3.846, 1.358, 8.967], [3.844, 6.794, 8.967], [7.689, 1.359, 8.968], [7.689, 6.794, 8.968], [0.002, 1.357, 8.964], [0.001, 6.795, 8.968], [1.923, 8.155, 8.966], [1.924, 2.716, 8.966], [5.766, 8.153, 8.967], [5.767, 2.718, 8.967], [9.61, 8.154, 8.967], [9.612, 2.717, 8.968], [5.766, 4.085, 10.877], [5.766, 9.521, 10.877], [9.611, 4.085, 10.879], [9.61, 9.522, 10.879], [1.924, 4.083, 10.876], [1.923, 9.522, 10.877], [3.845, 10.863, 10.878], [3.845, 5.427, 10.878], [7.688, 10.863, 10.879], [7.689, 5.426, 10.879], [0.001, 10.864, 10.876], [0.003, 5.427, 10.878], [9.609, 3.203, 2.0], [9.609, 8.639, 2.0], [1.922, 3.203, 2.0], [1.922, 8.639, 2.0], [5.766, 3.203, 2.0], [5.766, 8.639, 2.0], [7.687, 0.874, 2.0], [7.687, 6.31, 2.0], [0.0, 0.874, 2.0], [0.0, 6.31, 2.0], [3.844, 0.874, 2.0], [3.844, 6.31, 2.0], [5.766, 3.211, 12.088], [5.766, 8.648, 12.089], [9.612, 3.214, 12.092], [9.613, 8.65, 12.092], [1.924, 3.212, 12.089], [1.923, 8.648, 12.088], [3.846, 0.864, 12.091], [3.841, 6.298, 12.091], [7.686, 0.863, 12.092], [7.69, 6.296, 12.093], [0.001, 0.872, 12.083], [0.005, 6.297, 12.092]], "held_atoms": [0, 1, 2, 3, 4, 5, 6, 7, 8, 9, 10, 11, 60, 61, 62, 63, 64, 65, 66, 67, 68, 69, 70, 71], "kicked_atoms": [48, 72], "direction_of_the_kick": [0.422, 0.016, 0.906], "moves_of_over_0.2_Å_by_the_end_of_the_trial_at_11.61_eV": {"Si 34": [-0.03, 0.0, 0.26], "Si 38": [-0.13, 0.14, 0.12], "Si 39": [0.0, -0.24, 0.51], "Si 45": [-0.17, 0.24, 0.24], "Si 48": [2.46, 1.12, 4.77], "Si 50": [0.18, -0.05, 0.18], "Si 52": [0.12, -0.15, 0.12], "Si 55": [0.35, -0.53, -0.28], "Si 57": [0.54, 0.18, 0.8], "H 72": [2.34, 2.99, 4.74], "H 74": [0.48, -0.2, 0.02], "H 79": [0.75, -0.79, -0.15], "H 81": [1.37, 0.31, 0.32], "H 83": [0.24, -0.01, -0.02]}}, "run_times": ["r²SCAN relaxation in VASP (84 atoms): 414 s on 32 vCPUs (AMD EPYC).", "single point in VASP (r²SCAN), 6 runs (82 to 84 atoms): 140 to 965 s each on 32 vCPUs (AMD EPYC, Intel Xeon).", "single points of a free atom or molecule in VASP, in several spin states (r²SCAN), 3 runs (2 atoms): 23 to 37 s each on 16 vCPUs (AMD EPYC, Intel Xeon).", "a leg of a r²SCAN trajectory in VASP, 9 runs (84 atoms): 1,841 to 4,707 s each on 32 vCPUs (AMD EPYC, Intel Xeon).", "single points in VASP (r²SCAN, r²SCAN+rVV10, PBEsol, RPBE), 2 runs (82 to 84 atoms): 130 to 387 s each on 32 vCPUs (AMD EPYC, Intel Xeon).", "single points of a free atom or molecule in VASP, in several spin states (r²SCAN, r²SCAN+rVV10, PBEsol, RPBE) (2 atoms): 69 s on 16 vCPUs (AMD EPYC).", "r²SCAN single point in VASP, with Bader's charges by critic2 (84 atoms): 104 s on 32 vCPUs (AMD EPYC).", "single points in VASP (r²SCAN, HSE06), 2 runs (82 to 84 atoms): 703 to 1,198 s each on 32 vCPUs (AMD EPYC, Intel Xeon).", "single points of a free atom or molecule in VASP, in several spin states (r²SCAN, HSE06) (2 atoms): 117 s on 16 vCPUs (AMD EPYC)."]}